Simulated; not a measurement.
{"formula": "TiSnO4", "space_group": "I4_1md", "property": "point defect", "of": {"defect": "Cl on O's site", "site": ["O", "8b", 0, 0.1965, 0.2363]}, "method": {"name": "HSE06 supercell at one k-point, with the atoms held where r²SCAN left them after a search in PBEsol, and corrected for its size", "program": "VASP 6.6.1, with our DFT code for the band gap and the permittivities, and pydefect 0.10.1 for the correction", "known_error": "Twenty donors' levels were 0.13 eV from measured ones on average, but the eight deeper than 0.1 eV were 0.3 off and the worst 1.2."}, "notes": ["Charges from +1 to −1 were calculated, in a supercell of 96 atoms whose images lie 11.2 Å apart. There, at one mean-value k-point, away from Γ, VASP relaxed eleven defect structures with PBEsol, and then, with r²SCAN, the best at each charge that the defect held. A relaxation stops, often at its first step in the second functional, once it is predicted to gain under 4 meV more in the first or 8 meV in the second, and that gain is counted. One that runs out of steps may have up to 50 meV left. The size correction (after Kumagai and Oba) uses a static permittivity of 26 to 137 by axis. Of two sites it is on the one that is lowest at a charge of +1, by 0.60 eV in PBEsol. Its other charges were started only there, and on another site its levels may differ.", "Only the nearest neighbours are listed, so longer bonds may be left out.", "In such a compound of Ti, HSE06's gap may be too wide as well as too narrow, and the levels' depths err with it.", "The remaining notes are on the crystal's structure and ground state.", "The gap in r²SCAN is typically 20 to 30% too narrow, by our tests."], "caution": "Some of these results are doubtful; see the notes after them.", "structure": {"cell": {"a": 6.618, "c": 6.177}, "sites": [["Ti", "4a", 0, 0, 0], ["Sn", "4a", 0, 0, 0.4978], ["O", "8b", 0, 0.1932, 0.7589], ["O", "8b", 0, 0.1965, 0.2363]], "relaxed_in": "r²SCAN", "starting_structure": "a calculated one from the Alexandria database"}, "values": {"host_band_gap_eV": 3.44, "stable_charges": [1, 0], "further_charges_may_be_stable": true, "transition_levels": [{"charges": "+1/0", "above_valence_band_eV": 3.19, "below_conduction_band_eV": 0.24}]}, "ground_state": {"method": "r²SCAN", "program": "our DFT code", "energy_above_hull_meV_per_atom": 49, "magnetic_order": "none"}, "notes_on_the_results": {"notes": ["VASP then ran HSE06 on two of the defect's structures and on the perfect cell, with the atoms held. Those are the states that were stable in r²SCAN or might become so, and the hybrid hasn't tested any other charge. The valence-band top is the perfect cell's highest level, moved by r²SCAN's step from its k-point to the true top, and the gap of 3.4 eV is HSE06's by our DFT code. These values leave out spin–orbit coupling, which hardly changes the ground state's gap.", "As the Fermi level rises through the gap, the defect's charge goes from +1 to 0. (+1/0) lies 3.19 eV above the valence-band top and 0.24 eV below the conduction-band bottom. No negative state was found to be stable in the gap (but no starting structure put a second electron into the first one's distortion).", "Counting from the valence-band top, the study from r²SCAN's energies, in the same gap, has (+1/0) at 3.24 eV. That study's energy at a charge of 0 isn't plain r²SCAN's, whose self-interaction tends to spread a carrier. The trapped electron's energy is taken from its orbital, as calculated in the same structure without that carrier.", "At a charge of +1, it has 2 Ti at 2.32 Å, 1 Sn at 2.36 Å and 3 O at 2.71 to 2.80 Å, where O had 2 Ti at 1.95 to 2.01 Å, 1 Sn at 2.07 Å and 3 O at 2.60 to 2.76 Å. At a charge of 0, with one unpaired electron and 84% of the atoms' spin on one Ti, it has 2 Ti at 2.31 Å, 1 Sn at 2.35 Å and 2 O at 2.77 Å, where O had 2 Ti at 1.95 to 2.01 Å, 1 Sn at 2.07 Å and 2 O at 2.60 to 2.76 Å.", "At a charge of −1 the extra electrons spread widely from each of the search's usual starting structures that settled in PBEsol, whose conduction band lies too low. So four distorted starting structures were relaxed again at a k-point where that band lies 0.08 eV higher. None gave a settled structure with those electrons localised in the gap. A DX centre isn't ruled out.", "The remaining notes are on the crystal's structure and ground state.", "Another structure of this formula, one from the Materials Project in space group Cmmm, lies 24 meV per atom below the crystal."]}, "run_times": {"this_property": ["Our DFT code, r²SCAN single point (12 atoms, 4×4×4 k-mesh): 8 s on 4 vCPUs (AMD EPYC).", "Our DFT code, HSE06 single point (12 atoms, 4×4×4 k-mesh): 14 s on 16 vCPUs (AMD EPYC).", "Our DFT code, r²SCAN single point with band energies (12 atoms, 5×5×5 k-mesh, bands at 4 k-points): 9 s on 4 vCPUs (AMD EPYC).", "Our DFT code, r²SCAN DFPT Γ-point phonons, permittivity and Born charges with their ground state (12 atoms, 5×5×5 k-mesh, further k-points of its own for the field's response): 26 s on 16 vCPUs (AMD EPYC).", "Our DFT code, r²SCAN DFPT Γ-point phonons with their ground state (12 atoms, 8×8×8 k-mesh): 53 s on 16 vCPUs (AMD EPYC).", "pydefect, finite-size charge corrections, 17 runs: 2 to 3 s each on 4 vCPUs, summing to 37 s.", "Its runs, timed or not, include those on the perfect crystal, and the semilocal search for the defect's structures."]}}